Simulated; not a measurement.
{"formula": "Li15Ta16O48", "space_group": "R3", "property": "magnetic moments under pressure", "method": {"name": "r²SCAN, from cells of slightly less and more volume with the shape and atoms relaxed, at 0 K", "program": "dft", "known_error": "In our tests of r²SCAN on three strongly magnetic metals, the net moment's fall with pressure was within 12% of the measured one in two of them, but three times too small in YFe₂, and in 29 crystals whose d ln m/d ln V was 1 or more, another meta-GGA found no magnetic order in half, and typically differed by a factor of two in the rest."}, "notes": ["The values leave out spin–orbit coupling.", "The remaining notes are on the crystal's structure and ground state.", "Without a U, r²SCAN can turn an insulating oxide or halide with moments into a metal.", "r²SCAN can give a metal moments that are too large, or that the real one lacks, and can choose the wrong order."], "caution": "Some of these results are doubtful; see the notes after them.", "values": {"log_moment_slope_with_log_volume": null, "hydrostatic_bulk_modulus_GPa": 126}, "structure": {"cell": {"a": 10.284, "c": 27.625}, "sites": [["Li", "3a", 0, 0, 0], ["Li", "3a", 0, 0, 0.2496], ["Li", "3a", 0, 0, 0.4978], ["Li", "9b", 0.0031, 0.5007, 0.9971], ["Li", "9b", 0.0007, 0.4999, 0.248], ["Li", "9b", 0.0016, 0.5006, 0.7471], ["Li", "9b", 0.1645, 0.3308, 0.8311], ["Ta", "3a", 0, 0, 0.1403], ["Ta", "3a", 0, 0, 0.3894], ["Ta", "3a", 0, 0, 0.6401], ["Ta", "3a", 0, 0, 0.889], ["Ta", "9b", 0.0018, 0.5007, 0.6396], ["Ta", "9b", 0.0063, 0.5045, 0.3888], ["Ta", "9b", 0.1658, 0.3322, 0.4729], ["Ta", "9b", 0.1672, 0.833, 0.223], ["O", "9b", 0.0029, 0.3137, 0.0209], ["O", "9b", 0.0039, 0.6902, 0.2712], ["O", "9b", 0.0027, 0.6902, 0.7708], ["O", "9b", 0.0055, 0.191, 0.2717], ["O", "9b", 0.0053, 0.8151, 0.5215], ["O", "9b", 0.0051, 0.3143, 0.5221], ["O", "9b", 0.0058, 0.8147, 0.0218], ["O", "9b", 0.01, 0.2048, 0.7727], ["O", "9b", 0.0161, 0.852, 0.6857], ["O", "9b", 0.0175, 0.1602, 0.4384], ["O", "9b", 0.0183, 0.1612, 0.9378], ["O", "9b", 0.0184, 0.8562, 0.1879], ["O", "9b", 0.1694, 0.0246, 0.1038], ["O", "9b", 0.1713, 0.0242, 0.6043], ["O", "9b", 0.1719, 0.1471, 0.3547], ["O", "9b", 0.172, 0.1477, 0.8545]], "relaxed_in": "r²SCAN", "starting_structure": "a guess, made by putting other elements into another crystal's structure, and relaxing or resizing it with learned potentials"}, "ground_state": {"method": "r²SCAN", "program": "dft", "energy_above_hull_meV_per_atom": 22, "magnetic_order": "ferromagnetic"}, "notes_on_the_results": {"notes": ["With 2% less and more volume (steps of 0.02 in ln V), and the shape and atoms relaxed, in the same magnetic order, the pressure changes by +2.66 and −2.40 GPa, which is a bulk modulus of 126 GPa. Each 1% of volume changes a by 0.39% and c by 0.22%.", "The moments are too weak for a slope, at 0.016 μB per atom. From the squeezed cell to the stretched one, the integral of the spin density's size is 0.016, 0.016 and 0.016 μB per atom.", "Its elastic constants didn't settle whether the structure is mechanically stable, and these results are for it with its symmetry kept.", "The remaining notes are on the crystal's structure and ground state.", "The ground state's Fermi level lies less than 0.1 eV below a gap of about 4.2 eV, with 1 hole between them for every 79 atoms. A functional without exact exchange, or a high symmetry, can spread out a carrier that the real crystal traps."]}, "run_times": {"this_property": ["r²SCAN relaxation in a fixed cell, 5 runs (79 atoms, 5×5×5 k-mesh, spin-polarised): from 4.3 min (3 steps) to 7.6 min (6 steps) on 16 vCPUs (AMD EPYC), summing to 32 min."]}}